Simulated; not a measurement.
{"series": "Ta on W's site in different crystals", "what_changes": "the host, in order of its band gap", "about": "These values are gathered from the members' own records, and the series may have further members that aren't given here. A pair of members is compared in the methods that have both. The methods disagree on it if two put it in opposite orders, each by more than any stated margin, and it's otherwise too close to tell if one is within that margin. Signs are counted likewise. A percentage is null where the mean size is within the margin. Agreement between methods doesn't show that they're right.", "quantities": [{"quantity": "the acceptor level, at which it turns negative, in eV above the valence-band top", "methods_and_checks": ["Each member is one guest atom in a supercell at one k-point, corrected for the cell's size, and usually by a larger cell in r²SCAN, which in narrow gaps has four. With VASP its structures were searched for in PBEsol and relaxed in r²SCAN, with rVV10 where that is named. The hybrids HSE06 and DD-RSH-CAM, in our DFT code, start mainly from those and from each other's, and r²SCAN's levels are set against HSE06's band edges, so the three aren't independent. Spin–orbit coupling is left out. Where an element has several sites, members may be on different ones. A value that isn't settled is left out, and the members' own records have further doubts. On 104 measured levels r²SCAN was 14% of the gap off on average, which passed our mark. It missed on 3d metals on a site and in Ge. On 105 measured levels HSE06 was 13% of the gap off on average, which passed our mark. It missed on 3d metals on a site, on interstitials and in Ge. On 98 measured levels DD-RSH-CAM was 16% of the gap off on average, which passed our mark. It missed on 3d metals on a site, on interstitials, in Ge, on single acceptors, on interstitial hydrogen and on 3d metals. The tests of the method as it's run here weren't blind: the calculation, and our rules for which values count, were refined after results on those cases had been seen, though nothing was fitted to them. In earlier blind tests against measurement, all three passed our mark on hydrogen and missed it on single donors, and r²SCAN passed it on 3d metals and missed it on single acceptors. A level in the gap is never negative, so the tally of signs says nothing here."], "members": [{"member": "WSe2 (P6_3/mmc)", "note": "A hydrogen-like model gives it in r²SCAN+rVV10. A spread carrier makes it less sure in HSE06 and DD-RSH-CAM.", "r²SCAN+rVV10": 0.09, "HSE06": 0.1, "DD-RSH-CAM": 0.14}, {"member": "WS2 (P6_3/mmc)", "note": "A hydrogen-like model gives it in r²SCAN+rVV10 and HSE06. A spread carrier makes it less sure in DD-RSH-CAM.", "r²SCAN+rVV10": 0.09, "HSE06": 0.09, "DD-RSH-CAM": 0.1}], "agreement": {"margin": 0.05, "all methods": {"on_each_member's_sign": {"agree": 2, "disagree": 0}, "on_each_pair's_order": {"agree": 0, "disagree": 0, "too_close_to_tell": 1}}, "HSE06 against r²SCAN+rVV10": {"on_each_member's_sign": {"agree": 2, "disagree": 0}, "on_each_pair's_order": {"agree": 0, "disagree": 0, "too_close_to_tell": 1}, "mean_difference": 0.005, "mean_absolute_difference_as_percent_of_the_mean_size": 5.6, "mean_absolute_difference_in_changes_between_members_as_percent_of_their_mean_size": null}, "DD-RSH-CAM against r²SCAN+rVV10": {"on_each_member's_sign": {"agree": 2, "disagree": 0}, "on_each_pair's_order": {"agree": 0, "disagree": 0, "too_close_to_tell": 1}, "mean_difference": 0.03, "mean_absolute_difference_as_percent_of_the_mean_size": 33.3, "mean_absolute_difference_in_changes_between_members_as_percent_of_their_mean_size": null}}}, {"quantity": "formation energy from the elements at 0 K, with the Fermi level in mid-gap, in eV", "methods_and_checks": ["The guest comes from its element at 0 K, and any atom that it replaces returns to its own, so no compound limits their chemical potentials. The Fermi level is in the middle of HSE06's gap, and each method has its own lowest charge there. The elements have r²SCAN's structures and magnetic orders in each method, but for weak moments and moves worth under 0.05 eV, and any change that r²SCAN found in a larger supercell is added in each. Unless it's noted otherwise, the r²SCAN and rev-vdW-DF2 values are VASP's, shifted by our DFT code's difference from it on single points in r²SCAN. The HSE06 value comes from the same code and supercells as its levels, with no dispersion forces. The rev-vdW-DF2 value comes from single points in VASP on r²SCAN's structures and spins, at each charge within 0.5 eV of the lowest in r²SCAN. HSE06's and rev-vdW-DF2's formation energies haven't been checked against measurements."], "members": [{"member": "WSe2 (P6_3/mmc)", "note": "HSE06's value rests on elemental Ta and W, and a hybrid is poorly suited to a metal with partly filled d bands.", "r²SCAN+rVV10": -1.4, "HSE06": -1.52, "rev-vdW-DF2": -1.19}, {"member": "WS2 (P6_3/mmc)", "note": "HSE06's value rests on elemental Ta and W, and a hybrid is poorly suited to a metal with partly filled d bands.", "r²SCAN+rVV10": -1.5, "HSE06": -1.65, "rev-vdW-DF2": -1.34}, {"member": "WO3 (P2_1/c)", "note": "The shift of VASP's values is 0.31 eV upwards.", "r²SCAN": -1.04, "rev-vdW-DF2": -0.84}], "agreement": {"margin": 0.1, "all methods": {"on_each_member's_sign": {"agree": 3, "disagree": 0}, "on_each_pair's_order": {"agree": 0, "disagree": 0, "too_close_to_tell": 1}}, "r²SCAN+rVV10 against rev-vdW-DF2": {"on_each_member's_sign": {"agree": 2, "disagree": 0}, "on_each_pair's_order": {"agree": 0, "disagree": 0, "too_close_to_tell": 1}, "mean_difference": -0.185, "mean_absolute_difference_as_percent_of_the_mean_size": 14.6, "mean_absolute_difference_in_changes_between_members_as_percent_of_their_mean_size": 33.3}, "HSE06 against rev-vdW-DF2": {"on_each_member's_sign": {"agree": 2, "disagree": 0}, "on_each_pair's_order": {"agree": 1, "disagree": 0}, "mean_difference": -0.32, "mean_absolute_difference_as_percent_of_the_mean_size": 25.3, "mean_absolute_difference_in_changes_between_members_as_percent_of_their_mean_size": 13.3}}}]}